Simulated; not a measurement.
{"formula": "CuMgZnF6", "space_group": "P4_2nm", "property": "electronic permittivity and Born charges", "method": {"name": "HSE06 perturbation theory, with the ions held, on the structure from r²SCAN, in its magnetic order and averaged over that order's domains", "program": "dft", "known_error": "In our tests of HSE06 on 15 magnetic insulators, beside four in which it gave no value or didn't finish, the electronic permittivity was typically 6% from the measured one, and no crystal's mean error was much over 10%, except in two compounds of Eu, whose values were 20 and 51% too high."}, "notes": ["The indices and the reflectance, at normal incidence, hold well below the gap and above the vibrations, and the polarisability is by Clausius and Mossotti's relation. A single permittivity is a mean over directions, and the single index and the reflectance follow from the mean electronic permittivity. The principal indices are listed lowest first, and the birefringence is their spread.", "Tensors have x along a and y in the plane of a and b, and a Born tensor is that of the atom at its site's listed position, with a row for each direction of the field. An element's sites are numbered in the structure's order.", "The structure's stability wasn't tested in HSE06.", "The remaining notes are on the crystal's structure and ground state.", "r²SCAN can choose the wrong magnetic order, or give one to a crystal that really has none."], "caution": "Some of these results are doubtful; see the notes after them.", "values": {"electronic_permittivity": 2.23, "refractive_index": 1.49, "principal_refractive_indices": [1.491, 1.491, 1.502], "birefringence": 0.011, "reflectance_below_the_gap": 0.039, "electronic_polarisability_Å3_per_formula_unit": 6.99, "electronic_permittivity_tensor": [[2.22, 0, 0], [0, 2.22, 0], [0, 0, 2.26]], "born_charges_e": [{"site": "Cu", "mean": 2.19, "tensor": [[2.17, -0.22, 0], [-0.22, 2.17, 0], [0, 0, 2.22]]}, {"site": "Mg", "mean": 2.12, "tensor": [[2.09, -0.05, 0], [-0.05, 2.09, 0], [0, 0, 2.17]]}, {"site": "Zn", "mean": 2.28, "tensor": [[2.24, -0.1, 0], [-0.1, 2.24, 0], [0, 0, 2.36]]}, {"site": "F1", "mean": -1.1, "tensor": [[-1.1, -0.37, -0.09], [-0.37, -1.1, -0.09], [-0.07, -0.07, -1.11]]}, {"site": "F2", "mean": -1.1, "tensor": [[-1.14, -0.46, 0.06], [-0.46, -1.14, 0.06], [0.06, 0.06, -1.03]]}, {"site": "F3", "mean": -1.09, "tensor": [[-1.01, -0.27, -0.01], [-0.27, -1.01, -0.01], [-0.01, -0.01, -1.24]]}]}, "structure": {"cell": {"a": 4.6, "c": 9.493}, "sites": [["Cu", "2a", 0, 0, 0], ["Mg", "2a", 0, 0, 0.3331], ["Zn", "2a", 0, 0, 0.669], ["F", "4c", 0.1977, 0.1977, 0.1724], ["F", "4c", 0.2041, 0.2041, 0.4975], ["F", "4c", 0.2021, 0.2021, 0.8322]], "relaxed_in": "r²SCAN", "starting_structure": "a calculated one from the Alexandria database"}, "ground_state": {"method": "r²SCAN", "program": "dft", "energy_above_hull_meV_per_atom": 24, "magnetic_order": "antiferromagnetic"}, "notes_on_the_results": {"notes": ["Where the gap without exact exchange is narrow or closed, as it is here, HSE06's electronic permittivity can be far off.", "The remaining notes are on the crystal's structure and ground state.", "In a separate calculation of its elastic constants at 0 K, a strain lowered the structure's energy, so it came out mechanically unstable. These values are for it undistorted.", "Without a U, the gap in r²SCAN of a compound with moments on an open d shell can be several times too narrow."]}, "run_times": {"this_property": ["HSE06 single point (36 atoms, 24 k-points, spin-polarised): 2.6 min on 16 vCPUs (Intel Xeon).", "HSE06 DFPT permittivity and Born charges with their ground state (36 atoms, 24 k-points, further k-points of its own for the field's response, spin-polarised): 22 min on 32 vCPUs (Intel Xeon).", "Together these used 12 vCPU-hours."]}}